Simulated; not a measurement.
{"material": "amorphous Hf₄₈Nb₃₁Zr₂₁ oxide", "family": "optical oxide films and glasses", "design": {"base": "Hf", "second": "Zr", "second_percent": 21, "third": "Nb", "third_percent": 31, "fourth": null, "fourth_percent": 0}, "nominal_atomic_percent": {"Hf": 15.21, "Nb": 9.83, "O": 68.3, "Zr": 6.66}, "method": "One cell of this glass, which learned potentials quenched from the melt and DFT then relaxed. One cell's values scatter about the glass's. Springs kept the hot anions from pairing. So fast a quench leaves more disorder than a real glass has, and the composition may really crystallise or unmix. VASP then calculated the cells in r²SCAN+rVV10 at one k-point, without spin. A cell counts as relaxed if no force is over 0.15 eV/Å. A learned potential proposes how the ions follow a strain or a field, and directions in which it slides are pinned. That can leave one cell's modulus a fifth too high. The moduli are Voigt's averages, an upper bound. Neighbours are counted within 1.32 times the cation's usual distance to its three nearest anions, and their means are over the cations. The mean bond length averages each kind of bond's median. The formation energy is from the elements' crystals and molecules, whose runs had their own cutoff and k-meshes, with no correction. The electrons' responses are plain r²SCAN's. The spectrum is of independent electrons on a finer mesh, with the empty bands raised by HSE06's shift. Tauc's line is fitted where α is 30,000 to 200,000 per cm, and no gap is given where it ends well below the cells' lowest transitions. The index is at 633 nm, from ε∞ in a finite field, with that spectrum's dispersion.", "check_against_measurements": {"summary": "Against measurements on dense films and bulk glasses of oxides and oxynitrides, this method's mean error, and its root-mean-square error in a change, were: density 1% low and 5% (45 cases); Young's modulus 18% low and 21% (29 cases); index 1% high and 3% (34 cases); dielectric constant κ 3% low and 37% (76 cases); Tauc gap 13% low and 23% (31 cases, and 1 with no value). Over amorphous materials of all sorts, they were 1% high and 2% for 50 bond lengths, and 1% high and 13% for 53 coordination numbers. No formation energy or thermal conductivity was compared.", "properties": {"density": {"bar": "met", "least_change_taken_as_resolved": "12%"}, "Young's modulus": {"bar": "missed, with an error in a change of 21% (23% among films), against a bar of 11% and 64% for predicting no change", "least_change_taken_as_resolved": "26%"}, "refractive index": {"bar": "missed, with an error in a change of 4.1% among films, against a bar of 3.5% and 19% for predicting no change", "least_change_taken_as_resolved": "7%"}, "dielectric constant κ": {"bar": "missed, with an error in a change of 37% (45% among films), against a bar of 15% and 90% for predicting no change", "least_change_taken_as_resolved": "57%"}, "Tauc gap": {"bar": "missed, with an error in a change of 23%, against a bar of 9% and 39% for predicting no change", "least_change_taken_as_resolved": "26%"}, "mean bond length": {"bar": "missed, with an error in a change of 2.7% among films, against a bar of 2% and 22% for predicting no change", "least_change_taken_as_resolved": "4%"}, "mean coordination number": {"bar": "missed, with an error in a change of 13% (15% among films), against a bar of 10% and 69% for predicting no change", "least_change_taken_as_resolved": "17%"}}}, "atoms_in_the_cell": {"Hf": 15, "Nb": 10, "O": 69, "Zr": 7}, "density_g_per_cm3": 6.803, "youngs_modulus_gpa": 102.568, "mean_coordination": 6.125, "mean_bond_length_angstrom": 2.066, "formation_energy_ev_per_atom": -3.398, "static_dielectric_constant": 17.668, "refractive_index": 2.129, "tauc_gap_ev": 4.353, "bulk_modulus_gpa": 77.727, "shear_modulus_gpa": 40.064, "electronic_dielectric_constant": 4.362, "hse06_gap_between_levels_at_gamma_ev": 4.363, "failures": [], "structure_from_the_learned_potential": {"cubic_cell_side_angstrom": 10.942, "positions_angstrom": {"Hf": [[5.873, 2.565, 0.6], [7.352, 8.568, 8.163], [0.897, 9.886, 6.87], [5.752, 7.695, 5.099], [9.131, 3.238, 2.501], [3.225, 4.494, 0.336], [10.596, 2.564, 7.361], [6.252, 6.143, 10.026], [0.757, 5.154, 2.386], [10.439, 0.017, 9.552], [3.098, 1.989, 6.241], [8.621, 4.841, 5.247], [2.819, 1.158, 9.989], [2.936, 4.488, 8.198], [9.21, 6.772, 0.275]], "Nb": [[6.991, 8.05, 2.333], [9.847, 10.262, 1.973], [7.398, 1.027, 9.143], [5.736, 5.118, 6.855], [9.238, 3.622, 10.256], [1.731, 7.897, 1.327], [5.58, 0.237, 3.837], [5.224, 9.512, 10.727], [2.677, 9.593, 4.138], [9.525, 0.871, 4.886]], "O": [[7.281, 0.605, 4.528], [1.866, 3.56, 1.653], [9.986, 10.282, 6.136], [9.323, 9.991, 3.833], [6.406, 9.539, 1.288], [6.175, 0.678, 10.584], [3.378, 0.27, 3.381], [0.601, 9.647, 1.78], [4.367, 3.501, 6.884], [5.581, 6.806, 3.185], [1.722, 3.127, 7.147], [2.642, 8.926, 7.865], [5.97, 3.801, 4.793], [10.317, 4.377, 6.337], [6.011, 9.094, 6.551], [2.769, 2.748, 4.473], [7.709, 7.804, 10.009], [9.267, 10.757, 0.303], [7.42, 3.987, 6.895], [2.0, 8.289, 10.558], [7.139, 3.345, 1.876], [3.846, 2.135, 0.54], [9.741, 1.178, 2.849], [8.152, 5.265, 10.095], [9.619, 2.457, 0.677], [2.518, 5.729, 9.801], [8.609, 8.074, 6.819], [7.685, 8.074, 4.11], [8.331, 10.35, 8.775], [7.152, 6.511, 1.222], [5.45, 1.414, 2.425], [1.597, 5.926, 4.022], [9.309, 1.774, 9.073], [4.976, 7.664, 10.693], [8.846, 8.457, 1.687], [6.508, 6.666, 8.044], [2.996, 8.583, 2.578], [2.489, 6.114, 1.423], [5.566, 9.663, 8.87], [2.542, 10.882, 5.973], [5.274, 4.525, 0.061], [4.96, 1.013, 5.495], [9.866, 6.451, 4.828], [10.613, 3.831, 9.038], [2.664, 3.202, 9.698], [0.544, 0.768, 7.887], [0.067, 7.01, 1.656], [8.151, 5.033, 3.312], [1.846, 5.943, 7.383], [8.5, 2.801, 4.514], [4.873, 5.137, 8.629], [0.949, 9.29, 4.638], [4.568, 6.22, 5.926], [0.379, 7.806, 6.599], [0.126, 1.669, 5.369], [0.194, 9.293, 8.738], [5.612, 9.339, 3.631], [7.324, 2.828, 10.052], [10.626, 4.017, 3.534], [3.585, 0.811, 8.14], [7.023, 6.119, 5.592], [4.426, 3.917, 2.313], [1.044, 0.689, 10.567], [9.854, 4.86, 0.99], [3.799, 8.743, 5.356], [10.568, 6.869, 9.8], [8.796, 1.63, 6.592], [3.67, 10.425, 10.916], [6.352, 1.359, 7.717]], "Zr": [[3.247, 2.342, 2.659], [4.169, 9.949, 7.205], [0.676, 5.893, 5.724], [6.852, 2.236, 5.899], [9.561, 8.422, 5.201], [1.243, 7.378, 8.829], [6.142, 4.816, 3.084]]}}, "structure_relaxed_by_dft": {"cubic_cell_side_angstrom": 10.93, "positions_angstrom": {"Hf": [[5.878, 2.541, 0.561], [7.338, 8.56, 8.201], [0.904, 9.892, 6.85], [5.7, 7.661, 5.128], [9.132, 3.217, 2.487], [3.214, 4.478, 0.33], [10.583, 2.572, 7.327], [6.238, 6.145, 10.097], [0.749, 5.144, 2.372], [10.438, 0.031, 9.535], [3.113, 1.994, 6.218], [8.559, 4.835, 5.219], [2.804, 1.184, 9.947], [2.946, 4.5, 8.166], [9.197, 6.772, 0.322]], "Nb": [[6.943, 8.061, 2.367], [9.834, 10.234, 1.97], [7.4, 1.039, 9.063], [5.765, 5.125, 6.923], [9.223, 3.626, 10.233], [1.718, 7.887, 1.321], [5.569, 0.226, 3.763], [5.241, 9.566, 10.761], [2.705, 9.558, 4.141], [9.528, 0.855, 4.869]], "O": [[7.268, 0.575, 4.461], [1.845, 3.543, 1.621], [9.969, 10.267, 6.153], [9.336, 9.971, 3.842], [6.41, 9.62, 1.371], [6.204, 0.671, 10.543], [3.383, 0.252, 3.355], [0.606, 9.625, 1.778], [4.39, 3.495, 6.86], [5.572, 6.789, 3.215], [1.724, 3.142, 7.107], [2.63, 8.92, 7.874], [6.062, 3.841, 4.705], [10.257, 4.345, 6.301], [6.008, 9.057, 6.572], [2.755, 2.733, 4.445], [7.712, 7.812, 10.055], [9.272, 10.735, 0.295], [7.393, 3.95, 6.885], [2.024, 8.286, 10.544], [7.162, 3.305, 1.826], [3.854, 2.181, 0.484], [9.746, 1.164, 2.832], [8.13, 5.271, 10.128], [9.599, 2.433, 0.64], [2.536, 5.735, 9.773], [8.599, 8.061, 6.867], [7.642, 8.09, 4.123], [8.331, 10.342, 8.764], [7.137, 6.48, 1.276], [5.441, 1.395, 2.344], [1.572, 5.952, 4.005], [9.307, 1.777, 9.031], [5.014, 7.708, 10.792], [8.82, 8.449, 1.721], [6.463, 6.676, 8.112], [2.987, 8.532, 2.586], [2.462, 6.089, 1.401], [5.556, 9.655, 8.891], [2.584, 10.867, 5.962], [5.292, 4.56, 0.167], [4.966, 1.066, 5.399], [9.821, 6.435, 4.825], [10.587, 3.846, 9.002], [2.63, 3.214, 9.658], [0.574, 0.783, 7.879], [0.048, 7.005, 1.679], [8.153, 5.023, 3.28], [1.818, 5.937, 7.372], [8.49, 2.77, 4.481], [4.902, 5.059, 8.704], [0.972, 9.313, 4.635], [4.55, 6.18, 5.996], [0.363, 7.809, 6.568], [0.155, 1.631, 5.339], [0.197, 9.294, 8.721], [5.538, 9.293, 3.66], [7.301, 2.837, 9.977], [10.631, 3.985, 3.525], [3.598, 0.823, 8.121], [7.026, 6.15, 5.672], [4.393, 3.88, 2.336], [1.048, 0.696, 10.57], [9.857, 4.839, 0.996], [3.777, 8.682, 5.399], [10.548, 6.886, 9.827], [8.79, 1.619, 6.564], [3.68, 10.465, 0.004], [6.338, 1.311, 7.637]], "Zr": [[3.207, 2.308, 2.632], [4.169, 9.922, 7.22], [0.651, 5.871, 5.71], [6.83, 2.239, 5.814], [9.526, 8.403, 5.235], [1.238, 7.379, 8.819], [6.143, 4.819, 2.944]]}}, "run_times": ["melt and quench on the learned potential PET-MAD-S 1.6 (with VASP's single points, to correct its pressure), 6 runs (98 to 104 atoms): 4,471 to 5,187 s each on 4 vCPUs (Intel Xeon).", "r²SCAN+rVV10 relaxation in VASP, 6 runs (98 to 104 atoms): 313 to 1,736 s each on 16 vCPUs (AMD EPYC, Intel Xeon).", "r²SCAN response to a field in VASP, 4 runs (98 to 104 atoms): 1,370 to 3,423 s each on 16 vCPUs (AMD EPYC, Intel Xeon).", "r²SCAN+rVV10 force constants in VASP, 4 runs (98 to 104 atoms): 795 to 1,154 s each on 16 vCPUs (AMD EPYC).", "r²SCAN+rVV10 elastic constants in VASP, 6 runs (98 to 104 atoms): 906 to 1,462 s each on 16 vCPUs (AMD EPYC, Intel Xeon).", "HSE06 levels in VASP, 4 runs (98 to 104 atoms): 225 to 342 s each on 16 vCPUs (AMD EPYC, Intel Xeon).", "r²SCAN optical spectrum in VASP, 4 runs (98 to 104 atoms): 701 to 818 s each on 16 vCPUs (AMD EPYC, Intel Xeon)."]}